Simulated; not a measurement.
{"formula": "LuPO4", "space_group": "I4_1/amd", "property": "the volume at which its energy is least, and the bulk modulus", "method": {"name": "AFQMC on the volume, starting from the crystal as relaxed in r²SCAN", "program": "Our DFT code; VASP 6.6.1", "by_quantity": ["volume: AFQMC; in a supercell of 12 atoms, carried to the infinite crystal by the RPA"], "in_general": "Auxiliary-field quantum Monte Carlo (AFQMC), without a constraint, in a supercell of up to 168 electrons, carried to the infinite crystal by Hartree–Fock and the random-phase approximation (RPA). It takes three volumes, without vibrations. For twelve simple crystals its volumes lay 0.9% above the measurements in Goldzak et al. (2022) on average, and r²SCAN's 1.2%. Its bulk moduli missed by 2% (at most 8%), and r²SCAN's by 3%. Our DFT code does the random walk, with harder atomic datasets than a ground state's, at their own cutoff. VASP gives Hartree–Fock and the RPA. Our own scripts choose the supercells, extrapolate in the basis and the k-mesh, and add the parts.", "caveats": ["Our DFT code calculated the energy by auxiliary-field quantum Monte Carlo (AFQMC) at 10.37, 11.46 and 12.66 Å³ per atom, in a supercell of 12 atoms at one k-point, with a basis made from PBEsol's orbitals. VASP carried it to the infinite crystal by the random-phase approximation (RPA) on Hartree–Fock orbitals. The cell's shape changes as it does under a slight pressure in r²SCAN. At each volume, r²SCAN relaxed the atoms.", "The errors are judged from the walk's noise, and from our tests on other crystals against measurements and in larger supercells."]}, "notes": ["Our DFT code calculated the energy by auxiliary-field quantum Monte Carlo (AFQMC) at 10.37, 11.46 and 12.66 Å³ per atom, in a supercell of 12 atoms at one k-point, with a basis made from PBEsol's orbitals. VASP carried it to the infinite crystal by the random-phase approximation (RPA) on Hartree–Fock orbitals. The cell's shape changes as it does under a slight pressure in r²SCAN. At each volume, r²SCAN relaxed the atoms.", "The errors are judged from the walk's noise, and from our tests on other crystals against measurements and in larger supercells. The curve's shape is r²SCAN's: the volume takes only its slope from AFQMC, and the bulk modulus its curvature too."], "caution": "Some of these results are doubtful; see the notes after them.", "structure": {"origin_choice": 2, "cell": {"a": 6.796, "c": 5.955}, "sites": [["Lu", "4a", 0, 0.75, 0.125], ["P", "4b", 0, 0.25, 0.375], ["O", "16h", 0, 0.0733, 0.213]], "relaxed_in": "r²SCAN", "starting_structure": "a measured one from the Crystallography Open Database"}, "values": {"volume_by_AFQMC_in_Å³_per_atom": 11.6, "correction_by_AFQMC_to_the_volume_in_%": 1.2, "bulk_modulus_by_AFQMC_in_GPa": null}, "notes_on_the_results": {"notes": ["Volume by AFQMC: 11.60 ± 0.42 Å³ per atom, with the atoms at rest, which is 1.2% larger than r²SCAN's 11.46. The difference is no more than the error, so it doesn't settle which volume is the larger.", "Bulk modulus by AFQMC: no value, since its error is over 15%. The three energies give 156 ± 30 GPa, which is too unsure to count as a value.", "From the smallest volume to the largest, AFQMC's energy changes by −41 meV per atom, and r²SCAN's by −15. Of AFQMC's, Hartree–Fock gives −87, the RPA's correlation 62 and the walk −16.", "Found in the same way, and set against r²SCAN's, the volume with Hartree–Fock alone is about 4% larger, and with the RPA on Hartree–Fock orbitals it is about the same.", "VASP has no atomic dataset for Lu that is made for empty states. In our tests of the RPA with its ordinary ones for Lu and Th, two programs differed more than usual, and the error allows for that."], "on_the_method": {"caveats": ["VASP has no atomic dataset for Lu that is made for empty states. In our tests of the RPA with its ordinary ones for Lu and Th, two programs differed more than usual, and the error allows for that."], "uncertainty_of_the_calculation": {"volume": "0.42 Å³ per atom"}}}, "run_times": {"this_calculation": ["Our DFT code, PBEsol ground state (12 atoms, 3×3×3 k-mesh): 2 s on 4 vCPUs (AMD EPYC).", "Our DFT code, r²SCAN relaxation in a fixed cell, 4 runs (12 atoms, 256 k-points): from 10 s (2 steps) to 22 s (3 steps) on 16 vCPUs, summing to 54 s.", "Our DFT code, r²SCAN relaxation in a fixed cell (12 atoms, 256 k-points, 4 steps): 10 s on 4 vCPUs (AMD EPYC).", "Our DFT code, free-projection AFQMC energy with its PBEsol orbitals, 3 runs (12 atoms, 1 k-point, 104 correlated electrons, 338 orbitals): from 28 min (statistical error of 1.2 meV per atom) to 48 min (statistical error of 1.3 meV per atom) on 32 vCPUs, summing to 1.7 h."]}}